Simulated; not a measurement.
{"series": "O K edges: added H atoms in amorphous In–Ga–Zn oxide (In:Ga:Zn = 1:2:1)", "what_changes": "the site", "about": "These values are gathered from the members' own records, and the series may have further members that aren't given here. A pair of members is compared in the methods that have both. The methods disagree on it if two put it in opposite orders, each by more than any stated margin, and it's otherwise too close to tell if one is within that margin. Signs are counted likewise. A percentage is null where the mean size is within the margin. Agreement between methods doesn't show that they're right.", "quantities": [{"quantity": "the edge of a hydroxyl's O at charge +1, in eV", "methods_and_checks": ["Plane-wave PAW DFT in VASP 6.6.1, with the potentials In_d, Ga_d_GW, Zn, O and H, at 450 eV, in a periodic amorphous cell of about 72 metal atoms, made self-consistent at the one k-point (¼, ¼, ¼). Each run begins with a rough one in PBEsol, which in a charged cell gives a BRMIX warning, as it starts from neutral atoms. Every run is a single point at a structure that r²SCAN relaxed in our DFT code, in a cell that a learned potential had quenched. A defect's structure is a minimum from a search about one site. It needn't be the lowest there, nor its charge the stable one. The cell has one defect for about 100 O, and a uniform background cancels any charge. Its O are matched to the perfect film's by the least movement, which also names any vacant site, and a distance from the defect is from the nearest of that site and its H. The O K edge is the absorption of X-rays by one O's 1s electron, in the dipole approximation, as the mean of three polarisations. The cell is made self-consistent, without spin, with a whole 1s electron or half of one taken from that O and from the cell, in the meta-GGA r²SCAN or LAK. With that density held, the empty levels are found at four special k-points. A line's energy is its level, plus the cost in total energy of the whole hole in the same functional, plus one constant for each method, which puts crystalline ZnO's highest peak at 537.6 eV, the median of seven published spectra, which span 1.1 eV. Lines are Gaussians, 1 eV wide at half height, and there are no vibrations or excitations of a second electron. Everything is for 528 to 548 eV. The edge is where the cross-section first reaches 0.25 Mb, the mean energy is weighted by it, and a peak is a maximum that stands out by 3% of the highest. An initial-state shift is the depth of r²SCAN's 1s level with no hole, less the mean in the perfect cell. For that, the levels of the half of the atoms that lie furthest from the defect are aligned with the perfect cell's. The O is the hydroxyl's, or at a vacancy the one within 4 Å whose level the vacancy changes most, up or down. It's compared with the O at the same site of the perfect film. A film's spectrum would be the mean over all its O. The initial-state shifts aren't corrected for the charged defect's periodic images or background. In, Ga and Zn count as bonded to O within 2.65, 2.35 and 2.5 Å, and to H within 2.45, 2.2 and 2.25, and H to O within 1.3. At three sites in r²SCAN with a whole hole, a 3×3×3 mesh in place of the four k-points changed the cross-section by 1% on average, and moved the edge and peaks by at most 0.1 eV, though a faint peak can come or go. No larger cell was tried, and no second code has repeated a spectrum. Six measured peaks of crystalline β-Ga₂O₃, In₂O₃ and Mg(OH)₂ were compared with our nearest ones. On the scale that we had fixed beforehand, from the highest peaks of ZnO and MgO, r²SCAN's with a whole hole were 1.0 eV off on average, or 30% of the peaks' spacing, which misses our bar of 15%. That matched different peaks of MgO, so after seeing the spectra we set the scale here on ZnO alone. On it the miss is 0.5 eV (15%) with a whole hole in either functional, which is no fresh test. Half a hole does as well on the oxides, but gives no separate first peak in the hydroxide. The heights weren't checked, and we found no measured spectrum of a film like these or of a defect."], "members": [{"member": "cell 1, site 118, O 160 (Ga2)", "note": "Its form lies over another that a wider search found at its site.", "r²SCAN, whole hole": 534.32, "r²SCAN, half a hole": 534.74, "LAK, whole hole": 534.27}, {"member": "cell 1, site 132, O 72 (Ga2Zn)", "r²SCAN, whole hole": 533.67, "r²SCAN, half a hole": 533.64, "LAK, whole hole": 533.7}, {"member": "cell 1, site 136, O 139 (Ga2)", "note": "Its form leaves a lasting rearrangement of the film.", "r²SCAN, whole hole": 534.15, "r²SCAN, half a hole": 534.32, "LAK, whole hole": 534.21}, {"member": "cell 1, site 142, O 95 (InZn2)", "note": "Its form leaves a lasting rearrangement of the film.", "r²SCAN, whole hole": 533.68, "r²SCAN, half a hole": 533.62, "LAK, whole hole": 533.72}, {"member": "cell 2, site 124, O 83 (In2)", "note": "Its form leaves a lasting rearrangement of the film.", "r²SCAN, whole hole": 533.11, "r²SCAN, half a hole": 533.15, "LAK, whole hole": 533.1}, {"member": "cell 2, site 80, O 77 (In2Ga)", "r²SCAN, whole hole": 533.65, "r²SCAN, half a hole": 533.6, "LAK, whole hole": 533.81}, {"member": "cell 2, site 98, O 98 (InGa)", "r²SCAN, whole hole": 533.55, "r²SCAN, half a hole": 533.51, "LAK, whole hole": 533.63}, {"member": "cell 3, site 106, O 107 (In2)", "r²SCAN, whole hole": 533.09, "r²SCAN, half a hole": 533.16, "LAK, whole hole": 533.16}, {"member": "cell 3, site 118, O 84 (GaZn)", "r²SCAN, whole hole": 533.79, "r²SCAN, half a hole": 534.02, "LAK, whole hole": 533.87}, {"member": "cell 3, site 125, O 74 (Zn2)", "r²SCAN, whole hole": 533.1, "r²SCAN, half a hole": 533.61, "LAK, whole hole": 532.9}, {"member": "cell 3, site 150, O 120 (In2Zn)", "r²SCAN, whole hole": 533.5, "r²SCAN, half a hole": 533.47, "LAK, whole hole": 533.5}, {"member": "cell 4, site 139, O 76 (GaZn2)", "r²SCAN, whole hole": 534.27, "r²SCAN, half a hole": 534.55, "LAK, whole hole": 534.27}, {"member": "cell 4, site 81, O 158 (InGaZn)", "r²SCAN, whole hole": 534.27, "r²SCAN, half a hole": 534.75, "LAK, whole hole": 534.23}, {"member": "cell 4, site 84, O 101 (InGa)", "note": "Its form leaves a lasting rearrangement of the film.", "r²SCAN, whole hole": 533.61, "r²SCAN, half a hole": 533.68, "LAK, whole hole": 533.66}, {"member": "cell 4, site 90, O 90 (Zn3)", "r²SCAN, whole hole": 533.68, "r²SCAN, half a hole": 534.48, "LAK, whole hole": 533.36}, {"member": "cell 5, site 151, O 120 (GaZn)", "r²SCAN, whole hole": 533.82, "r²SCAN, half a hole": 534.06, "LAK, whole hole": 533.82}, {"member": "cell 5, site 157, O 157 (In2Zn)", "r²SCAN, whole hole": 533.86, "r²SCAN, half a hole": 533.98, "LAK, whole hole": 533.97}, {"member": "cell 5, site 161, O 153 (Ga2)", "r²SCAN, whole hole": 534.02, "r²SCAN, half a hole": 534.84, "LAK, whole hole": 533.71}, {"member": "cell 5, site 163, O 86 (Ga2)", "note": "Its form leaves a lasting rearrangement of the film. Its form lies over another that a wider search found at its site.", "r²SCAN, whole hole": 534.11, "r²SCAN, half a hole": 534.68, "LAK, whole hole": 533.85}, {"member": "cell 5, site 163, from a later search, O 86 (Ga2)", "r²SCAN, whole hole": 534.1, "r²SCAN, half a hole": 534.66, "LAK, whole hole": 533.83}, {"member": "cell 6, site 110, O 132 (GaZn)", "r²SCAN, whole hole": 533.74, "r²SCAN, half a hole": 534.51, "LAK, whole hole": 533.73}, {"member": "cell 6, site 119, O 83 (InGa)", "r²SCAN, whole hole": 533.56, "r²SCAN, half a hole": 533.55, "LAK, whole hole": 533.61}, {"member": "cell 6, site 138, O 116 (Ga2)", "r²SCAN, whole hole": 534.35, "r²SCAN, half a hole": 534.63, "LAK, whole hole": 534.45}, {"member": "cell 6, site 161, O 161 (GaZn)", "r²SCAN, whole hole": 534.09, "r²SCAN, half a hole": 534.64, "LAK, whole hole": 533.99}, {"member": "cell 7, site 159, O 159 (Ga2)", "r²SCAN, whole hole": 533.77, "r²SCAN, half a hole": 533.84, "LAK, whole hole": 533.83}, {"member": "cell 7, site 73, O 158 (InGa)", "r²SCAN, whole hole": 533.7, "r²SCAN, half a hole": 533.74, "LAK, whole hole": 533.81}, {"member": "cell 7, site 89, O 168 (In2Zn)", "r²SCAN, whole hole": 533.24, "r²SCAN, half a hole": 533.48, "LAK, whole hole": 533.08}, {"member": "cell 7, site 97, O 161 (InGaZn)", "r²SCAN, whole hole": 533.27, "r²SCAN, half a hole": 533.11, "LAK, whole hole": 533.39}, {"member": "cell 8, site 113, O 158 (GaZn)", "note": "Its form leaves a lasting rearrangement of the film.", "r²SCAN, whole hole": 533.53, "r²SCAN, half a hole": 533.88, "LAK, whole hole": 533.6}, {"member": "cell 8, site 122, O 122 (Ga2)", "note": "Its form leaves a lasting rearrangement of the film.", "r²SCAN, whole hole": 534.19, "r²SCAN, half a hole": 534.52, "LAK, whole hole": 534.24}, {"member": "cell 8, site 164, O 157 (InGaZn)", "r²SCAN, whole hole": 534.19, "r²SCAN, half a hole": 534.24, "LAK, whole hole": 534.28}, {"member": "cell 8, site 91, O 103 (InGa)", "r²SCAN, whole hole": 534.07, "r²SCAN, half a hole": 534.23, "LAK, whole hole": 534.07}], "agreement": {"margin": 0.1, "all methods": {"on_each_member's_sign": {"agree": 32, "disagree": 0}, "on_each_pair's_order": {"agree": 311, "disagree": 61, "too_close_to_tell": 124}}, "r²SCAN, half a hole against r²SCAN, whole hole": {"on_each_member's_sign": {"agree": 32, "disagree": 0}, "on_each_pair's_order": {"agree": 359, "disagree": 24, "too_close_to_tell": 113}, "mean_difference": 0.245, "mean_absolute_difference_as_percent_of_the_mean_size": 0.1, "mean_absolute_difference_in_changes_between_members_as_percent_of_their_mean_size": 71.7}, "LAK, whole hole against r²SCAN, whole hole": {"on_each_member's_sign": {"agree": 32, "disagree": 0}, "on_each_pair's_order": {"agree": 364, "disagree": 10, "too_close_to_tell": 122}, "mean_difference": -0.0125, "mean_absolute_difference_as_percent_of_the_mean_size": 0.0, "mean_absolute_difference_in_changes_between_members_as_percent_of_their_mean_size": 32.6}}}, {"quantity": "the mean energy of a hydroxyl's O at charge +1, in eV", "methods_and_checks": ["Plane-wave PAW DFT in VASP 6.6.1, with the potentials In_d, Ga_d_GW, Zn, O and H, at 450 eV, in a periodic amorphous cell of about 72 metal atoms, made self-consistent at the one k-point (¼, ¼, ¼). Each run begins with a rough one in PBEsol, which in a charged cell gives a BRMIX warning, as it starts from neutral atoms. Every run is a single point at a structure that r²SCAN relaxed in our DFT code, in a cell that a learned potential had quenched. A defect's structure is a minimum from a search about one site. It needn't be the lowest there, nor its charge the stable one. The cell has one defect for about 100 O, and a uniform background cancels any charge. Its O are matched to the perfect film's by the least movement, which also names any vacant site, and a distance from the defect is from the nearest of that site and its H. The O K edge is the absorption of X-rays by one O's 1s electron, in the dipole approximation, as the mean of three polarisations. The cell is made self-consistent, without spin, with a whole 1s electron or half of one taken from that O and from the cell, in the meta-GGA r²SCAN or LAK. With that density held, the empty levels are found at four special k-points. A line's energy is its level, plus the cost in total energy of the whole hole in the same functional, plus one constant for each method, which puts crystalline ZnO's highest peak at 537.6 eV, the median of seven published spectra, which span 1.1 eV. Lines are Gaussians, 1 eV wide at half height, and there are no vibrations or excitations of a second electron. Everything is for 528 to 548 eV. The edge is where the cross-section first reaches 0.25 Mb, the mean energy is weighted by it, and a peak is a maximum that stands out by 3% of the highest. An initial-state shift is the depth of r²SCAN's 1s level with no hole, less the mean in the perfect cell. For that, the levels of the half of the atoms that lie furthest from the defect are aligned with the perfect cell's. The O is the hydroxyl's, or at a vacancy the one within 4 Å whose level the vacancy changes most, up or down. It's compared with the O at the same site of the perfect film. A film's spectrum would be the mean over all its O. The initial-state shifts aren't corrected for the charged defect's periodic images or background. In, Ga and Zn count as bonded to O within 2.65, 2.35 and 2.5 Å, and to H within 2.45, 2.2 and 2.25, and H to O within 1.3. At three sites in r²SCAN with a whole hole, a 3×3×3 mesh in place of the four k-points changed the cross-section by 1% on average, and moved the edge and peaks by at most 0.1 eV, though a faint peak can come or go. No larger cell was tried, and no second code has repeated a spectrum. Six measured peaks of crystalline β-Ga₂O₃, In₂O₃ and Mg(OH)₂ were compared with our nearest ones. On the scale that we had fixed beforehand, from the highest peaks of ZnO and MgO, r²SCAN's with a whole hole were 1.0 eV off on average, or 30% of the peaks' spacing, which misses our bar of 15%. That matched different peaks of MgO, so after seeing the spectra we set the scale here on ZnO alone. On it the miss is 0.5 eV (15%) with a whole hole in either functional, which is no fresh test. Half a hole does as well on the oxides, but gives no separate first peak in the hydroxide. The heights weren't checked, and we found no measured spectrum of a film like these or of a defect."], "members": [{"member": "cell 1, site 118, O 160 (Ga2)", "note": "Its form lies over another that a wider search found at its site.", "r²SCAN, whole hole": 539.4, "r²SCAN, half a hole": 540.23, "LAK, whole hole": 539.38}, {"member": "cell 1, site 132, O 72 (Ga2Zn)", "r²SCAN, whole hole": 539.63, "r²SCAN, half a hole": 540.4, "LAK, whole hole": 539.65}, {"member": "cell 1, site 136, O 139 (Ga2)", "note": "Its form leaves a lasting rearrangement of the film.", "r²SCAN, whole hole": 539.72, "r²SCAN, half a hole": 540.58, "LAK, whole hole": 539.74}, {"member": "cell 1, site 142, O 95 (InZn2)", "note": "Its form leaves a lasting rearrangement of the film.", "r²SCAN, whole hole": 539.46, "r²SCAN, half a hole": 540.13, "LAK, whole hole": 539.44}, {"member": "cell 2, site 124, O 83 (In2)", "note": "Its form leaves a lasting rearrangement of the film.", "r²SCAN, whole hole": 539.05, "r²SCAN, half a hole": 539.66, "LAK, whole hole": 538.95}, {"member": "cell 2, site 80, O 77 (In2Ga)", "r²SCAN, whole hole": 539.68, "r²SCAN, half a hole": 540.42, "LAK, whole hole": 539.72}, {"member": "cell 2, site 98, O 98 (InGa)", "r²SCAN, whole hole": 540.01, "r²SCAN, half a hole": 540.69, "LAK, whole hole": 540.03}, {"member": "cell 3, site 106, O 107 (In2)", "r²SCAN, whole hole": 539.13, "r²SCAN, half a hole": 539.74, "LAK, whole hole": 539.14}, {"member": "cell 3, site 118, O 84 (GaZn)", "r²SCAN, whole hole": 539.56, "r²SCAN, half a hole": 540.34, "LAK, whole hole": 539.59}, {"member": "cell 3, site 125, O 74 (Zn2)", "r²SCAN, whole hole": 539.17, "r²SCAN, half a hole": 539.92, "LAK, whole hole": 539.04}, {"member": "cell 3, site 150, O 120 (In2Zn)", "r²SCAN, whole hole": 539.35, "r²SCAN, half a hole": 540.08, "LAK, whole hole": 539.34}, {"member": "cell 4, site 139, O 76 (GaZn2)", "r²SCAN, whole hole": 539.58, "r²SCAN, half a hole": 540.34, "LAK, whole hole": 539.57}, {"member": "cell 4, site 81, O 158 (InGaZn)", "r²SCAN, whole hole": 539.44, "r²SCAN, half a hole": 540.26, "LAK, whole hole": 539.41}, {"member": "cell 4, site 84, O 101 (InGa)", "note": "Its form leaves a lasting rearrangement of the film.", "r²SCAN, whole hole": 539.56, "r²SCAN, half a hole": 540.32, "LAK, whole hole": 539.54}, {"member": "cell 4, site 90, O 90 (Zn3)", "r²SCAN, whole hole": 539.42, "r²SCAN, half a hole": 540.29, "LAK, whole hole": 539.32}, {"member": "cell 5, site 151, O 120 (GaZn)", "r²SCAN, whole hole": 539.68, "r²SCAN, half a hole": 540.42, "LAK, whole hole": 539.69}, {"member": "cell 5, site 157, O 157 (In2Zn)", "r²SCAN, whole hole": 539.04, "r²SCAN, half a hole": 539.78, "LAK, whole hole": 539.08}, {"member": "cell 5, site 161, O 153 (Ga2)", "r²SCAN, whole hole": 539.52, "r²SCAN, half a hole": 540.44, "LAK, whole hole": 539.48}, {"member": "cell 5, site 163, O 86 (Ga2)", "note": "Its form leaves a lasting rearrangement of the film. Its form lies over another that a wider search found at its site.", "r²SCAN, whole hole": 539.31, "r²SCAN, half a hole": 540.25, "LAK, whole hole": 539.25}, {"member": "cell 5, site 163, from a later search, O 86 (Ga2)", "r²SCAN, whole hole": 539.32, "r²SCAN, half a hole": 540.26, "LAK, whole hole": 539.25}, {"member": "cell 6, site 110, O 132 (GaZn)", "r²SCAN, whole hole": 539.53, "r²SCAN, half a hole": 540.41, "LAK, whole hole": 539.5}, {"member": "cell 6, site 119, O 83 (InGa)", "r²SCAN, whole hole": 539.77, "r²SCAN, half a hole": 540.44, "LAK, whole hole": 539.77}, {"member": "cell 6, site 138, O 116 (Ga2)", "r²SCAN, whole hole": 539.99, "r²SCAN, half a hole": 540.83, "LAK, whole hole": 540.02}, {"member": "cell 6, site 161, O 161 (GaZn)", "r²SCAN, whole hole": 539.13, "r²SCAN, half a hole": 539.98, "LAK, whole hole": 539.07}, {"member": "cell 7, site 159, O 159 (Ga2)", "r²SCAN, whole hole": 539.44, "r²SCAN, half a hole": 540.22, "LAK, whole hole": 539.49}, {"member": "cell 7, site 73, O 158 (InGa)", "r²SCAN, whole hole": 539.35, "r²SCAN, half a hole": 540.13, "LAK, whole hole": 539.37}, {"member": "cell 7, site 89, O 168 (In2Zn)", "r²SCAN, whole hole": 539.03, "r²SCAN, half a hole": 539.67, "LAK, whole hole": 538.96}, {"member": "cell 7, site 97, O 161 (InGaZn)", "r²SCAN, whole hole": 539.47, "r²SCAN, half a hole": 540.02, "LAK, whole hole": 539.49}, {"member": "cell 8, site 113, O 158 (GaZn)", "note": "Its form leaves a lasting rearrangement of the film.", "r²SCAN, whole hole": 539.54, "r²SCAN, half a hole": 540.25, "LAK, whole hole": 539.55}, {"member": "cell 8, site 122, O 122 (Ga2)", "note": "Its form leaves a lasting rearrangement of the film.", "r²SCAN, whole hole": 539.3, "r²SCAN, half a hole": 540.19, "LAK, whole hole": 539.3}, {"member": "cell 8, site 164, O 157 (InGaZn)", "r²SCAN, whole hole": 539.73, "r²SCAN, half a hole": 540.51, "LAK, whole hole": 539.75}, {"member": "cell 8, site 91, O 103 (InGa)", "r²SCAN, whole hole": 539.4, "r²SCAN, half a hole": 540.19, "LAK, whole hole": 539.38}], "agreement": {"margin": 0.1, "all methods": {"on_each_member's_sign": {"agree": 32, "disagree": 0}, "on_each_pair's_order": {"agree": 317, "disagree": 12, "too_close_to_tell": 167}}, "r²SCAN, half a hole against r²SCAN, whole hole": {"on_each_member's_sign": {"agree": 32, "disagree": 0}, "on_each_pair's_order": {"agree": 325, "disagree": 6, "too_close_to_tell": 165}, "mean_difference": 0.771, "mean_absolute_difference_as_percent_of_the_mean_size": 0.1, "mean_absolute_difference_in_changes_between_members_as_percent_of_their_mean_size": 39.5}, "LAK, whole hole against r²SCAN, whole hole": {"on_each_member's_sign": {"agree": 32, "disagree": 0}, "on_each_pair's_order": {"agree": 368, "disagree": 0, "too_close_to_tell": 128}, "mean_difference": -0.0141, "mean_absolute_difference_as_percent_of_the_mean_size": 0.0, "mean_absolute_difference_in_changes_between_members_as_percent_of_their_mean_size": 17.7}}}, {"quantity": "the change from the perfect film in the edge of a hydroxyl's O at charge +1, in eV", "methods_and_checks": ["Plane-wave PAW DFT in VASP 6.6.1, with the potentials In_d, Ga_d_GW, Zn, O and H, at 450 eV, in a periodic amorphous cell of about 72 metal atoms, made self-consistent at the one k-point (¼, ¼, ¼). Each run begins with a rough one in PBEsol, which in a charged cell gives a BRMIX warning, as it starts from neutral atoms. Every run is a single point at a structure that r²SCAN relaxed in our DFT code, in a cell that a learned potential had quenched. A defect's structure is a minimum from a search about one site. It needn't be the lowest there, nor its charge the stable one. The cell has one defect for about 100 O, and a uniform background cancels any charge. Its O are matched to the perfect film's by the least movement, which also names any vacant site, and a distance from the defect is from the nearest of that site and its H. The O K edge is the absorption of X-rays by one O's 1s electron, in the dipole approximation, as the mean of three polarisations. The cell is made self-consistent, without spin, with a whole 1s electron or half of one taken from that O and from the cell, in the meta-GGA r²SCAN or LAK. With that density held, the empty levels are found at four special k-points. A line's energy is its level, plus the cost in total energy of the whole hole in the same functional, plus one constant for each method, which puts crystalline ZnO's highest peak at 537.6 eV, the median of seven published spectra, which span 1.1 eV. Lines are Gaussians, 1 eV wide at half height, and there are no vibrations or excitations of a second electron. Everything is for 528 to 548 eV. The edge is where the cross-section first reaches 0.25 Mb, the mean energy is weighted by it, and a peak is a maximum that stands out by 3% of the highest. An initial-state shift is the depth of r²SCAN's 1s level with no hole, less the mean in the perfect cell. For that, the levels of the half of the atoms that lie furthest from the defect are aligned with the perfect cell's. The O is the hydroxyl's, or at a vacancy the one within 4 Å whose level the vacancy changes most, up or down. It's compared with the O at the same site of the perfect film. A film's spectrum would be the mean over all its O. The initial-state shifts aren't corrected for the charged defect's periodic images or background. In, Ga and Zn count as bonded to O within 2.65, 2.35 and 2.5 Å, and to H within 2.45, 2.2 and 2.25, and H to O within 1.3. At three sites in r²SCAN with a whole hole, a 3×3×3 mesh in place of the four k-points changed the cross-section by 1% on average, and moved the edge and peaks by at most 0.1 eV, though a faint peak can come or go. No larger cell was tried, and no second code has repeated a spectrum. Six measured peaks of crystalline β-Ga₂O₃, In₂O₃ and Mg(OH)₂ were compared with our nearest ones. On the scale that we had fixed beforehand, from the highest peaks of ZnO and MgO, r²SCAN's with a whole hole were 1.0 eV off on average, or 30% of the peaks' spacing, which misses our bar of 15%. That matched different peaks of MgO, so after seeing the spectra we set the scale here on ZnO alone. On it the miss is 0.5 eV (15%) with a whole hole in either functional, which is no fresh test. Half a hole does as well on the oxides, but gives no separate first peak in the hydroxide. The heights weren't checked, and we found no measured spectrum of a film like these or of a defect."], "members": [{"member": "cell 1, site 118, O 160 (Ga2)", "note": "Its form lies over another that a wider search found at its site.", "r²SCAN, whole hole": 1.59, "r²SCAN, half a hole": 1.97, "LAK, whole hole": 1.59}, {"member": "cell 1, site 132, O 72 (Ga2Zn)", "r²SCAN, whole hole": 1.84, "r²SCAN, half a hole": 1.88, "LAK, whole hole": 1.95}, {"member": "cell 1, site 136, O 139 (Ga2)", "note": "Its form leaves a lasting rearrangement of the film.", "r²SCAN, whole hole": 0.85, "r²SCAN, half a hole": 0.96, "LAK, whole hole": 0.92}, {"member": "cell 1, site 142, O 95 (InZn2)", "note": "Its form leaves a lasting rearrangement of the film.", "r²SCAN, whole hole": 1.98, "r²SCAN, half a hole": 1.98, "LAK, whole hole": 2.05}, {"member": "cell 2, site 124, O 83 (In2)", "note": "Its form leaves a lasting rearrangement of the film.", "r²SCAN, whole hole": 1.82, "r²SCAN, half a hole": 2.05, "LAK, whole hole": 1.79}, {"member": "cell 2, site 80, O 77 (In2Ga)", "r²SCAN, whole hole": 2.01, "r²SCAN, half a hole": 2.07, "LAK, whole hole": 2.16}, {"member": "cell 2, site 98, O 98 (InGa)", "r²SCAN, whole hole": 2.42, "r²SCAN, half a hole": 2.33, "LAK, whole hole": 2.54}, {"member": "cell 3, site 106, O 107 (In2)", "r²SCAN, whole hole": 1.29, "r²SCAN, half a hole": 1.45, "LAK, whole hole": 1.4}, {"member": "cell 3, site 118, O 84 (GaZn)", "r²SCAN, whole hole": 1.76, "r²SCAN, half a hole": 1.95, "LAK, whole hole": 1.89}, {"member": "cell 3, site 125, O 74 (Zn2)", "r²SCAN, whole hole": 1.03, "r²SCAN, half a hole": 1.5, "LAK, whole hole": 0.89}, {"member": "cell 3, site 150, O 120 (In2Zn)", "r²SCAN, whole hole": 1.54, "r²SCAN, half a hole": 1.61, "LAK, whole hole": 1.61}, {"member": "cell 4, site 139, O 76 (GaZn2)", "r²SCAN, whole hole": 2.04, "r²SCAN, half a hole": 2.28, "LAK, whole hole": 2.1}, {"member": "cell 4, site 81, O 158 (InGaZn)", "r²SCAN, whole hole": 2.29, "r²SCAN, half a hole": 2.52, "LAK, whole hole": 2.29}, {"member": "cell 4, site 84, O 101 (InGa)", "note": "Its form leaves a lasting rearrangement of the film.", "r²SCAN, whole hole": 1.19, "r²SCAN, half a hole": 1.31, "LAK, whole hole": 1.31}, {"member": "cell 4, site 90, O 90 (Zn3)", "r²SCAN, whole hole": 1.09, "r²SCAN, half a hole": 1.89, "LAK, whole hole": 0.96}, {"member": "cell 5, site 151, O 120 (GaZn)", "r²SCAN, whole hole": 1.23, "r²SCAN, half a hole": 1.42, "LAK, whole hole": 1.29}, {"member": "cell 5, site 157, O 157 (In2Zn)", "r²SCAN, whole hole": 2.16, "r²SCAN, half a hole": 2.32, "LAK, whole hole": 2.32}, {"member": "cell 5, site 161, O 153 (Ga2)", "r²SCAN, whole hole": 1.55, "r²SCAN, half a hole": 2.29, "LAK, whole hole": 1.35}, {"member": "cell 5, site 163, O 86 (Ga2)", "note": "Its form leaves a lasting rearrangement of the film. Its form lies over another that a wider search found at its site.", "r²SCAN, whole hole": 1.85, "r²SCAN, half a hole": 2.38, "LAK, whole hole": 1.64}, {"member": "cell 5, site 163, from a later search, O 86 (Ga2)", "r²SCAN, whole hole": 1.83, "r²SCAN, half a hole": 2.37, "LAK, whole hole": 1.61}, {"member": "cell 6, site 110, O 132 (GaZn)", "r²SCAN, whole hole": 1.79, "r²SCAN, half a hole": 2.68, "LAK, whole hole": 1.81}, {"member": "cell 6, site 119, O 83 (InGa)", "r²SCAN, whole hole": 2.0, "r²SCAN, half a hole": 1.98, "LAK, whole hole": 2.13}, {"member": "cell 6, site 138, O 116 (Ga2)", "r²SCAN, whole hole": 1.72, "r²SCAN, half a hole": 1.68, "LAK, whole hole": 1.84}, {"member": "cell 6, site 161, O 161 (GaZn)", "r²SCAN, whole hole": 2.44, "r²SCAN, half a hole": 3.0, "LAK, whole hole": 2.41}, {"member": "cell 7, site 159, O 159 (Ga2)", "r²SCAN, whole hole": 1.9, "r²SCAN, half a hole": 1.89, "LAK, whole hole": 1.96}, {"member": "cell 7, site 73, O 158 (InGa)", "r²SCAN, whole hole": 2.05, "r²SCAN, half a hole": 2.08, "LAK, whole hole": 2.16}, {"member": "cell 7, site 89, O 168 (In2Zn)", "r²SCAN, whole hole": 2.14, "r²SCAN, half a hole": 2.48, "LAK, whole hole": 2.04}, {"member": "cell 7, site 97, O 161 (InGaZn)", "r²SCAN, whole hole": 1.5, "r²SCAN, half a hole": 1.58, "LAK, whole hole": 1.62}, {"member": "cell 8, site 113, O 158 (GaZn)", "note": "Its form leaves a lasting rearrangement of the film.", "r²SCAN, whole hole": 1.87, "r²SCAN, half a hole": 2.03, "LAK, whole hole": 2.02}, {"member": "cell 8, site 122, O 122 (Ga2)", "note": "Its form leaves a lasting rearrangement of the film.", "r²SCAN, whole hole": 1.8, "r²SCAN, half a hole": 2.02, "LAK, whole hole": 1.96}, {"member": "cell 8, site 164, O 157 (InGaZn)", "r²SCAN, whole hole": 1.77, "r²SCAN, half a hole": 1.88, "LAK, whole hole": 1.93}, {"member": "cell 8, site 91, O 103 (InGa)", "r²SCAN, whole hole": 2.21, "r²SCAN, half a hole": 2.4, "LAK, whole hole": 2.26}], "agreement": {"margin": 0.1, "all methods": {"on_each_member's_sign": {"agree": 32, "disagree": 0}, "on_each_pair's_order": {"agree": 293, "disagree": 71, "too_close_to_tell": 132}}, "r²SCAN, half a hole against r²SCAN, whole hole": {"on_each_member's_sign": {"agree": 32, "disagree": 0}, "on_each_pair's_order": {"agree": 318, "disagree": 40, "too_close_to_tell": 138}, "mean_difference": 0.24, "mean_absolute_difference_as_percent_of_the_mean_size": 14.1, "mean_absolute_difference_in_changes_between_members_as_percent_of_their_mean_size": 60.7}, "LAK, whole hole against r²SCAN, whole hole": {"on_each_member's_sign": {"agree": 32, "disagree": 0}, "on_each_pair's_order": {"agree": 390, "disagree": 3, "too_close_to_tell": 103}, "mean_difference": 0.0391, "mean_absolute_difference_as_percent_of_the_mean_size": 6.0, "mean_absolute_difference_in_changes_between_members_as_percent_of_their_mean_size": 27.8}}}, {"quantity": "the change from the perfect film in the mean energy of a hydroxyl's O at charge +1, in eV", "methods_and_checks": ["Plane-wave PAW DFT in VASP 6.6.1, with the potentials In_d, Ga_d_GW, Zn, O and H, at 450 eV, in a periodic amorphous cell of about 72 metal atoms, made self-consistent at the one k-point (¼, ¼, ¼). Each run begins with a rough one in PBEsol, which in a charged cell gives a BRMIX warning, as it starts from neutral atoms. Every run is a single point at a structure that r²SCAN relaxed in our DFT code, in a cell that a learned potential had quenched. A defect's structure is a minimum from a search about one site. It needn't be the lowest there, nor its charge the stable one. The cell has one defect for about 100 O, and a uniform background cancels any charge. Its O are matched to the perfect film's by the least movement, which also names any vacant site, and a distance from the defect is from the nearest of that site and its H. The O K edge is the absorption of X-rays by one O's 1s electron, in the dipole approximation, as the mean of three polarisations. The cell is made self-consistent, without spin, with a whole 1s electron or half of one taken from that O and from the cell, in the meta-GGA r²SCAN or LAK. With that density held, the empty levels are found at four special k-points. A line's energy is its level, plus the cost in total energy of the whole hole in the same functional, plus one constant for each method, which puts crystalline ZnO's highest peak at 537.6 eV, the median of seven published spectra, which span 1.1 eV. Lines are Gaussians, 1 eV wide at half height, and there are no vibrations or excitations of a second electron. Everything is for 528 to 548 eV. The edge is where the cross-section first reaches 0.25 Mb, the mean energy is weighted by it, and a peak is a maximum that stands out by 3% of the highest. An initial-state shift is the depth of r²SCAN's 1s level with no hole, less the mean in the perfect cell. For that, the levels of the half of the atoms that lie furthest from the defect are aligned with the perfect cell's. The O is the hydroxyl's, or at a vacancy the one within 4 Å whose level the vacancy changes most, up or down. It's compared with the O at the same site of the perfect film. A film's spectrum would be the mean over all its O. The initial-state shifts aren't corrected for the charged defect's periodic images or background. In, Ga and Zn count as bonded to O within 2.65, 2.35 and 2.5 Å, and to H within 2.45, 2.2 and 2.25, and H to O within 1.3. At three sites in r²SCAN with a whole hole, a 3×3×3 mesh in place of the four k-points changed the cross-section by 1% on average, and moved the edge and peaks by at most 0.1 eV, though a faint peak can come or go. No larger cell was tried, and no second code has repeated a spectrum. Six measured peaks of crystalline β-Ga₂O₃, In₂O₃ and Mg(OH)₂ were compared with our nearest ones. On the scale that we had fixed beforehand, from the highest peaks of ZnO and MgO, r²SCAN's with a whole hole were 1.0 eV off on average, or 30% of the peaks' spacing, which misses our bar of 15%. That matched different peaks of MgO, so after seeing the spectra we set the scale here on ZnO alone. On it the miss is 0.5 eV (15%) with a whole hole in either functional, which is no fresh test. Half a hole does as well on the oxides, but gives no separate first peak in the hydroxide. The heights weren't checked, and we found no measured spectrum of a film like these or of a defect."], "members": [{"member": "cell 1, site 118, O 160 (Ga2)", "note": "Its form lies over another that a wider search found at its site.", "r²SCAN, whole hole": 0.9, "r²SCAN, half a hole": 1.3, "LAK, whole hole": 0.92}, {"member": "cell 1, site 132, O 72 (Ga2Zn)", "r²SCAN, whole hole": 0.47, "r²SCAN, half a hole": 0.91, "LAK, whole hole": 0.53}, {"member": "cell 1, site 136, O 139 (Ga2)", "note": "Its form leaves a lasting rearrangement of the film.", "r²SCAN, whole hole": 0.76, "r²SCAN, half a hole": 1.07, "LAK, whole hole": 0.79}, {"member": "cell 1, site 142, O 95 (InZn2)", "note": "Its form leaves a lasting rearrangement of the film.", "r²SCAN, whole hole": 0.82, "r²SCAN, half a hole": 1.21, "LAK, whole hole": 0.82}, {"member": "cell 2, site 124, O 83 (In2)", "note": "Its form leaves a lasting rearrangement of the film.", "r²SCAN, whole hole": 0.42, "r²SCAN, half a hole": 0.86, "LAK, whole hole": 0.36}, {"member": "cell 2, site 80, O 77 (In2Ga)", "r²SCAN, whole hole": 0.87, "r²SCAN, half a hole": 1.33, "LAK, whole hole": 0.9}, {"member": "cell 2, site 98, O 98 (InGa)", "r²SCAN, whole hole": 1.59, "r²SCAN, half a hole": 2.13, "LAK, whole hole": 1.62}, {"member": "cell 3, site 106, O 107 (In2)", "r²SCAN, whole hole": 0.98, "r²SCAN, half a hole": 1.39, "LAK, whole hole": 1.01}, {"member": "cell 3, site 118, O 84 (GaZn)", "r²SCAN, whole hole": 0.98, "r²SCAN, half a hole": 1.42, "LAK, whole hole": 1.0}, {"member": "cell 3, site 125, O 74 (Zn2)", "r²SCAN, whole hole": 0.63, "r²SCAN, half a hole": 1.04, "LAK, whole hole": 0.59}, {"member": "cell 3, site 150, O 120 (In2Zn)", "r²SCAN, whole hole": 0.76, "r²SCAN, half a hole": 1.15, "LAK, whole hole": 0.76}, {"member": "cell 4, site 139, O 76 (GaZn2)", "r²SCAN, whole hole": 0.89, "r²SCAN, half a hole": 1.37, "LAK, whole hole": 0.94}, {"member": "cell 4, site 81, O 158 (InGaZn)", "r²SCAN, whole hole": 0.85, "r²SCAN, half a hole": 1.31, "LAK, whole hole": 0.87}, {"member": "cell 4, site 84, O 101 (InGa)", "note": "Its form leaves a lasting rearrangement of the film.", "r²SCAN, whole hole": 1.03, "r²SCAN, half a hole": 1.41, "LAK, whole hole": 1.07}, {"member": "cell 4, site 90, O 90 (Zn3)", "r²SCAN, whole hole": 0.59, "r²SCAN, half a hole": 1.1, "LAK, whole hole": 0.56}, {"member": "cell 5, site 151, O 120 (GaZn)", "r²SCAN, whole hole": 0.91, "r²SCAN, half a hole": 1.25, "LAK, whole hole": 0.94}, {"member": "cell 5, site 157, O 157 (In2Zn)", "r²SCAN, whole hole": 0.92, "r²SCAN, half a hole": 1.41, "LAK, whole hole": 0.97}, {"member": "cell 5, site 161, O 153 (Ga2)", "r²SCAN, whole hole": 1.06, "r²SCAN, half a hole": 1.49, "LAK, whole hole": 1.06}, {"member": "cell 5, site 163, O 86 (Ga2)", "note": "Its form leaves a lasting rearrangement of the film. Its form lies over another that a wider search found at its site.", "r²SCAN, whole hole": 0.84, "r²SCAN, half a hole": 1.35, "LAK, whole hole": 0.84}, {"member": "cell 5, site 163, from a later search, O 86 (Ga2)", "r²SCAN, whole hole": 0.84, "r²SCAN, half a hole": 1.36, "LAK, whole hole": 0.84}, {"member": "cell 6, site 110, O 132 (GaZn)", "r²SCAN, whole hole": 0.87, "r²SCAN, half a hole": 1.34, "LAK, whole hole": 0.87}, {"member": "cell 6, site 119, O 83 (InGa)", "r²SCAN, whole hole": 1.25, "r²SCAN, half a hole": 1.73, "LAK, whole hole": 1.28}, {"member": "cell 6, site 138, O 116 (Ga2)", "r²SCAN, whole hole": 1.07, "r²SCAN, half a hole": 1.37, "LAK, whole hole": 1.11}, {"member": "cell 6, site 161, O 161 (GaZn)", "r²SCAN, whole hole": 1.01, "r²SCAN, half a hole": 1.57, "LAK, whole hole": 1.01}, {"member": "cell 7, site 159, O 159 (Ga2)", "r²SCAN, whole hole": 1.09, "r²SCAN, half a hole": 1.51, "LAK, whole hole": 1.14}, {"member": "cell 7, site 73, O 158 (InGa)", "r²SCAN, whole hole": 1.23, "r²SCAN, half a hole": 1.65, "LAK, whole hole": 1.28}, {"member": "cell 7, site 89, O 168 (In2Zn)", "r²SCAN, whole hole": 0.73, "r²SCAN, half a hole": 1.28, "LAK, whole hole": 0.73}, {"member": "cell 7, site 97, O 161 (InGaZn)", "r²SCAN, whole hole": 0.87, "r²SCAN, half a hole": 1.15, "LAK, whole hole": 0.9}, {"member": "cell 8, site 113, O 158 (GaZn)", "note": "Its form leaves a lasting rearrangement of the film.", "r²SCAN, whole hole": 0.59, "r²SCAN, half a hole": 0.94, "LAK, whole hole": 0.65}, {"member": "cell 8, site 122, O 122 (Ga2)", "note": "Its form leaves a lasting rearrangement of the film.", "r²SCAN, whole hole": 0.82, "r²SCAN, half a hole": 1.24, "LAK, whole hole": 0.86}, {"member": "cell 8, site 164, O 157 (InGaZn)", "r²SCAN, whole hole": 0.78, "r²SCAN, half a hole": 1.23, "LAK, whole hole": 0.82}, {"member": "cell 8, site 91, O 103 (InGa)", "r²SCAN, whole hole": 1.02, "r²SCAN, half a hole": 1.45, "LAK, whole hole": 1.05}], "agreement": {"margin": 0.1, "all methods": {"on_each_member's_sign": {"agree": 32, "disagree": 0}, "on_each_pair's_order": {"agree": 302, "disagree": 1, "too_close_to_tell": 193}}, "r²SCAN, half a hole against r²SCAN, whole hole": {"on_each_member's_sign": {"agree": 32, "disagree": 0}, "on_each_pair's_order": {"agree": 309, "disagree": 1, "too_close_to_tell": 186}, "mean_difference": 0.434, "mean_absolute_difference_as_percent_of_the_mean_size": 48.8, "mean_absolute_difference_in_changes_between_members_as_percent_of_their_mean_size": 32.0}, "LAK, whole hole against r²SCAN, whole hole": {"on_each_member's_sign": {"agree": 32, "disagree": 0}, "on_each_pair's_order": {"agree": 350, "disagree": 0, "too_close_to_tell": 146}, "mean_difference": 0.0203, "mean_absolute_difference_as_percent_of_the_mean_size": 3.2, "mean_absolute_difference_in_changes_between_members_as_percent_of_their_mean_size": 12.4}}}]}